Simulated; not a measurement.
{"formula": "La2ZnPdO6", "space_group": "P2_1/c", "property": "electric field gradients and quadrupole couplings", "method": {"name": "r²SCAN", "program": "dft", "known_error": "In our tests on 74 crystals, 83 quadrupole couplings of various elements lay typically 10% from the measured ones, and within 25% four times in five, though small ones can be far off."}, "notes": ["The gradients are for atoms at rest. Vzz is the tensor's principal value of largest size. A coupling is the size of eQVzz/h, for the isotope's tabulated quadrupole moment Q (Stone, IAEA, INDC(NDS)-0833, 2021). A site's number counts its element's sites in the structure's order.", "The remaining notes are on the crystal's structure and ground state.", "The gap of an oxide of Zn, Cd, In or tetravalent Sn in r²SCAN is often half the real one."], "structure": {"cell": {"a": 5.583, "b": 5.652, "c": 9.673, "beta": 125.22}, "sites": [["La", "4e", 0.2594, 0.0451, 0.7496], ["Zn", "2a", 0, 0, 0], ["Pd", "2d", 0.5, 0, 0.5], ["O", "4e", 0.169, 0.0186, 0.253], ["O", "4e", 0.2573, 0.7064, 0.0448], ["O", "4e", 0.3409, 0.213, 0.0456]], "relaxed_in": "r²SCAN", "starting_structure": "a calculated one from the Alexandria database"}, "values": {"sites": {"La": {"Vzz_1e21_V_per_m2": -11.4, "asymmetry": 0.35, "Vzz_axis": "at 49° to its shortest bond (to O)", "isotope": "139La", "quadrupole_coupling_size_MHz": 56.7, "highest_NQR_line_MHz": 12.0}, "Zn": {"Vzz_1e21_V_per_m2": -0.41, "asymmetry": 0.22, "isotope": "67Zn", "quadrupole_coupling_size_MHz": 1.21, "highest_NQR_line_MHz": 0.359}, "Pd": {"Vzz_1e21_V_per_m2": null}, "O1": {"Vzz_1e21_V_per_m2": 12.1, "asymmetry": 0.04, "isotope": "17O", "quadrupole_coupling_size_MHz": 7.49, "highest_NQR_line_MHz": 2.25}, "O2": {"Vzz_1e21_V_per_m2": 12.1, "asymmetry": 0.06, "isotope": "17O", "quadrupole_coupling_size_MHz": 7.48, "highest_NQR_line_MHz": 2.24}, "O3": {"Vzz_1e21_V_per_m2": 12.1, "asymmetry": 0.07, "isotope": "17O", "quadrupole_coupling_size_MHz": 7.51, "highest_NQR_line_MHz": 2.25}}}, "ground_state": {"method": "r²SCAN", "program": "dft", "energy_above_hull_meV_per_atom": 0, "magnetic_order": "none"}, "notes_on_the_results": {"notes": ["In 10²¹ V/m², Vzz comes out as +0.27 (asymmetry 0.72) at Pd. That isn't given as a value, since it's what is left of large parts that cancel, on which our codes have disagreed."]}, "run_times": {"this_property": ["r²SCAN single point with electric field gradients (20 atoms, 150 k-points): 11 s on 16 vCPUs (AMD EPYC)."]}}